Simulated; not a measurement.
{"formula": "C16H18ClNO2S", "space_group": "P-1", "property": "electric field gradients and quadrupole couplings", "method": {"name": "r²SCAN+rVV10", "program": "dft", "known_error": "In our tests on 74 crystals, 83 quadrupole couplings of various elements lay typically 10% from the measured ones, and within 25% four times in five, though small ones can be far off."}, "notes": ["The gradients are for atoms at rest. Vzz is the tensor's principal value of largest size. A coupling is the size of eQVzz/h, for the isotope's tabulated quadrupole moment Q (Stone, IAEA, INDC(NDS)-0833, 2021). A site's number counts its element's sites in the structure's order.", "Our tests had no ²H, and no ¹⁴N in a molecule. Where water or a CH₃, NH₃ or NH₄ group turns, a measured coupling is an average, and can be far smaller.", "The remaining notes are on the crystal's structure and ground state.", "In a crystal of molecules, the gap in r²SCAN+rVV10 was typically 35 to 45% narrower than by G₀W₀ in our tests."], "caution": "Some of these results are doubtful; see the notes after them.", "structure": {"cell": {"a": 8.28, "b": 9.883, "c": 10.211, "alpha": 114.67, "beta": 92.41, "gamma": 97.94}, "sites": [["C", "2i", 0.0004, 0.1403, 0.2077], ["C", "2i", 0.0158, 0.4249, 0.7675], ["C", "2i", 0.0365, 0.6924, 0.1754], ["C", "2i", 0.0979, 0.8234, 0.875], ["C", "2i", 0.0918, 0.8609, 0.6673], ["C", "2i", 0.1664, 0.1493, 0.8306], ["C", "2i", 0.1921, 0.7344, 0.6443], ["C", "2i", 0.2304, 0.0047, 0.74], ["C", "2i", 0.256, 0.7981, 0.8062], ["C", "2i", 0.3433, 0.958, 0.8332], ["C", "2i", 0.3709, 0.3049, 0.5889], ["C", "2i", 0.413, 0.5529, 0.1574], ["C", "2i", 0.4121, 0.2251, 0.6663], ["C", "2i", 0.438, 0.4572, 0.6403], ["C", "2i", 0.4527, 0.4719, 0.234], ["C", "2i", 0.4804, 0.7046, 0.2065], ["H", "2i", -0.004, 0.1001, 0.6591], ["H", "2i", -0.0057, 0.3741, 0.6492], ["H", "2i", 0.0196, 0.8571, 0.574], ["H", "2i", 0.0547, 0.4832, 0.1906], ["H", "2i", 0.0062, 0.644, 0.0582], ["H", "2i", 0.0764, 0.8231, 0.9785], ["H", "2i", 0.1145, 0.6235, 0.6053], ["H", "2i", 0.1182, 0.105, 0.1853], ["H", "2i", 0.1463, 0.4717, 0.7989], ["H", "2i", 0.1687, 0.7318, 0.2006], ["H", "2i", 0.2891, 0.7306, 0.5739], ["H", "2i", 0.334, 0.7361, 0.8403], ["H", "2i", 0.2865, 0.2478, 0.4906], ["H", "2i", 0.3585, 0.0401, 0.9459], ["H", "2i", 0.3302, 0.4956, 0.0582], ["H", "2i", 0.3982, 0.3538, 0.1938], ["H", "2i", 0.4042, 0.5202, 0.5816], ["H", "2i", 0.451, 0.7663, 0.1452], ["O", "2i", 0.1943, 0.0058, 0.4754], ["O", "2i", 0.2259, 0.2324, 0.956], ["N", "2i", 0.0423, 0.1758, 0.7611], ["S", "2i", 0.3316, 0.026, 0.5855], ["Cl", "2i", 0.4477, 0.0513, 0.2165]], "relaxed_in": "r²SCAN+rVV10", "starting_structure": "a measured one from the Crystallography Open Database"}, "values": {"sites": {"C1": {"Vzz_1e21_V_per_m2": 2.53, "asymmetry": 0.76}, "C2": {"Vzz_1e21_V_per_m2": 0.64, "asymmetry": 0.46}, "C3": {"Vzz_1e21_V_per_m2": 3.04, "asymmetry": 0.35}, "C4": {"Vzz_1e21_V_per_m2": 2.63, "asymmetry": 0.7}, "C5": {"Vzz_1e21_V_per_m2": 1.49, "asymmetry": 0.86}, "C6": {"Vzz_1e21_V_per_m2": 3.07, "asymmetry": 0.31}, "C7": {"Vzz_1e21_V_per_m2": 0.99, "asymmetry": 0.76}, "C8": {"Vzz_1e21_V_per_m2": 1.62, "asymmetry": 0.34}, "C9": {"Vzz_1e21_V_per_m2": -1.02, "asymmetry": 0.87}, "C10": {"Vzz_1e21_V_per_m2": 4.67, "asymmetry": 0.49}, "C11": {"Vzz_1e21_V_per_m2": 2.91, "asymmetry": 0.21}, "C12": {"Vzz_1e21_V_per_m2": 3.24, "asymmetry": 0.07}, "C13": {"Vzz_1e21_V_per_m2": -2.34, "asymmetry": 0.39}, "C14": {"Vzz_1e21_V_per_m2": 2.92, "asymmetry": 0.14}, "C15": {"Vzz_1e21_V_per_m2": 3.37, "asymmetry": 0.01}, "C16": {"Vzz_1e21_V_per_m2": 2.84, "asymmetry": 0.24}, "H1": {"Vzz_1e21_V_per_m2": 3.33, "asymmetry": 0.2, "isotope": "2H", "quadrupole_coupling_size_MHz": 0.23, "highest_NQR_line_MHz": 0.184}, "H2": {"Vzz_1e21_V_per_m2": 2.82, "asymmetry": 0.03, "isotope": "2H", "quadrupole_coupling_size_MHz": 0.195, "highest_NQR_line_MHz": 0.148}, "H3": {"Vzz_1e21_V_per_m2": 2.73, "asymmetry": 0.02, "isotope": "2H", "quadrupole_coupling_size_MHz": 0.189, "highest_NQR_line_MHz": 0.143}, "H4": {"Vzz_1e21_V_per_m2": 2.76, "asymmetry": 0.02, "isotope": "2H", "quadrupole_coupling_size_MHz": 0.19, "highest_NQR_line_MHz": 0.144}, "H5": {"Vzz_1e21_V_per_m2": 2.73, "asymmetry": 0.06, "isotope": "2H", "quadrupole_coupling_size_MHz": 0.189, "highest_NQR_line_MHz": 0.144}, "H6": {"Vzz_1e21_V_per_m2": 2.97, "asymmetry": 0.03, "isotope": "2H", "quadrupole_coupling_size_MHz": 0.206, "highest_NQR_line_MHz": 0.156}, "H7": {"Vzz_1e21_V_per_m2": 2.79, "asymmetry": 0.0, "isotope": "2H", "quadrupole_coupling_size_MHz": 0.193, "highest_NQR_line_MHz": 0.145}, "H8": {"Vzz_1e21_V_per_m2": 2.95, "asymmetry": 0.04, "isotope": "2H", "quadrupole_coupling_size_MHz": 0.204, "highest_NQR_line_MHz": 0.155}, "H9": {"Vzz_1e21_V_per_m2": 2.79, "asymmetry": 0.03, "isotope": "2H", "quadrupole_coupling_size_MHz": 0.193, "highest_NQR_line_MHz": 0.146}, "H10": {"Vzz_1e21_V_per_m2": 2.71, "asymmetry": 0.05, "isotope": "2H", "quadrupole_coupling_size_MHz": 0.187, "highest_NQR_line_MHz": 0.143}, "H11": {"Vzz_1e21_V_per_m2": 2.69, "asymmetry": 0.02, "isotope": "2H", "quadrupole_coupling_size_MHz": 0.186, "highest_NQR_line_MHz": 0.14}, "H12": {"Vzz_1e21_V_per_m2": 2.79, "asymmetry": 0.01, "isotope": "2H", "quadrupole_coupling_size_MHz": 0.193, "highest_NQR_line_MHz": 0.145}, "H13": {"Vzz_1e21_V_per_m2": 2.88, "asymmetry": 0.05, "isotope": "2H", "quadrupole_coupling_size_MHz": 0.199, "highest_NQR_line_MHz": 0.152}, "H14": {"Vzz_1e21_V_per_m2": 2.68, "asymmetry": 0.07, "isotope": "2H", "quadrupole_coupling_size_MHz": 0.185, "highest_NQR_line_MHz": 0.142}, "H15": {"Vzz_1e21_V_per_m2": 2.85, "asymmetry": 0.04, "isotope": "2H", "quadrupole_coupling_size_MHz": 0.197, "highest_NQR_line_MHz": 0.15}, "H16": {"Vzz_1e21_V_per_m2": 2.84, "asymmetry": 0.03, "isotope": "2H", "quadrupole_coupling_size_MHz": 0.196, "highest_NQR_line_MHz": 0.149}, "H17": {"Vzz_1e21_V_per_m2": 2.89, "asymmetry": 0.05, "isotope": "2H", "quadrupole_coupling_size_MHz": 0.2, "highest_NQR_line_MHz": 0.153}, "H18": {"Vzz_1e21_V_per_m2": 2.88, "asymmetry": 0.08, "isotope": "2H", "quadrupole_coupling_size_MHz": 0.199, "highest_NQR_line_MHz": 0.153}, "O1": {"Vzz_1e21_V_per_m2": 16.0, "asymmetry": 0.29, "isotope": "17O", "quadrupole_coupling_size_MHz": 9.89, "highest_NQR_line_MHz": 2.92}, "O2": {"Vzz_1e21_V_per_m2": -14.1, "asymmetry": 0.29, "isotope": "17O", "quadrupole_coupling_size_MHz": 8.75, "highest_NQR_line_MHz": 2.58}, "N": {"Vzz_1e21_V_per_m2": -7.35, "asymmetry": 0.31, "isotope": "14N", "quadrupole_coupling_size_MHz": 3.63, "highest_NQR_line_MHz": 3.0}, "S": {"Vzz_1e21_V_per_m2": -18.1, "asymmetry": 0.24, "isotope": "33S", "quadrupole_coupling_size_MHz": 30.4, "highest_NQR_line_MHz": 15.4}, "Cl": {"Vzz_1e21_V_per_m2": 33.8, "asymmetry": 0.03, "Vzz_axis": "towards a neighbouring C", "isotope": "35Cl", "quadrupole_coupling_size_MHz": 66.9, "highest_NQR_line_MHz": 33.4}}}, "ground_state": {"method": "r²SCAN+rVV10", "program": "dft", "energy_above_hull_meV_per_atom": 233, "magnetic_order": "none"}, "notes_on_the_results": {"notes": ["By Löwdin's projections, Cl's p orbital along the axis of Vzz holds 1.31 electrons, and the two across it 1.95 each on average. These counts move charge from anions to cations, so they compare only between sites with like neighbours, and to about 0.03 electron. In our tests such counts followed large changes of a gradient, but not always those of about 10%.", "Where the asymmetry is near 1, Vzz's sign and axis say little."]}, "run_times": {"this_property": ["r²SCAN+rVV10 single point with electric field gradients (78 atoms, 60 k-points): 33 s on 16 vCPUs (AMD EPYC).", "r²SCAN+rVV10 single point (78 atoms, 60 k-points): 38 s on 16 vCPUs (AMD EPYC).", "Together these used 19 vCPU-minutes."]}}